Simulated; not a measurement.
{"formula": "AgC5O3NH4S", "space_group": "C2", "property": "Seebeck coefficient against doping and temperature", "of": {"carriers": "holes"}, "method": {"name": "Boltzmann equation at a constant relaxation time, on r²SCAN's bands with spin–orbit coupling and without rVV10", "program": "The DFT code and BoltzTraP2 26.3.1", "known_error": "In our only tests with gaps over 1 eV in r²SCAN, on three oxides and TiCoSb, whose gaps reach 2.2 eV, it fell short of all 14 measured coefficients, typically by a third."}, "notes": ["BoltzTraP2 interpolated the bands from 132 k-points that symmetry leaves distinct, and misses further points near the edges by about 1 meV.", "Each mass is that of one parabolic band with as many holes and the same conductivity or Seebeck coefficient.", "The values without an axis are for grains of all orientations side by side. In so low a symmetry the axes are the conductivity's principal ones, which are found anew at each doping and temperature.", "While one sign of carrier conducts, the coefficient depends on how the relaxation time changes with energy, and not on its length. The second set of values has scattering in proportion to the density of states, which in doped crystals missed measurements by more, nearly always falling short, and sometimes had the wrong sign.", "The highest power factor is sought among the dopings of 10¹⁷ to 10²¹ per cm³ that give the coefficient the carriers' own sign, and leave the Fermi level within 0.5 eV of the gap.", "Doping only moves the Fermi level in the static crystal's bands, which is crude at 10²¹ per cm³. Phonon drag and polarons are left out, and whether the crystal can be so doped or so heated isn't calculated.", "The remaining notes are on the crystal's structure and ground state.", "r²SCAN+rVV10 puts Cu's and Ag's filled d levels too high, so such a compound's gap is typically 0.6 to 1.1 eV too narrow, and can close."], "caution": "Some of these results are doubtful; see the notes after them.", "structure": {"cell": {"a": 14.829, "b": 5.332, "c": 7.956, "beta": 95.23}, "sites": [["Ag", "2a", 0, 0, 0], ["Ag", "2b", 0, 0.1071, 0.5], ["C", "4c", 0.1434, 0.2584, 0.2575], ["C", "4c", 0.165, 0.8707, 0.3848], ["C", "4c", 0.2174, 0.5429, 0.7646], ["C", "4c", 0.2278, 0.2491, 0.1952], ["C", "4c", 0.2498, 0.3485, 0.6707], ["O", "4c", 0.0474, 0.6415, 0.6889], ["O", "4c", 0.0889, 0.2583, 0.8448], ["O", "4c", 0.1078, 0.6678, 0.9853], ["N", "4c", 0.1132, 0.075, 0.3532], ["H", "4c", 0.0988, 0.4172, 0.2314], ["H", "4c", 0.1358, 0.7252, 0.4582], ["H", "4c", 0.2092, 0.1828, 0.6425], ["H", "4c", 0.2499, 0.9005, 0.8817], ["S", "4c", 0.105, 0.528, 0.8264]], "relaxed_in": "r²SCAN+rVV10", "starting_structure": "a measured one from the Crystallography Open Database"}, "values": {"net_doping_per_cm3": [1e+18, 1e+19, 1e+20, 1e+21], "seebeck_coefficient_microvolt_per_K": {"300 K": [717, 518, 320, 124], "600 K": [769, 570, 372, 172], "900 K": [791, 592, 394, 192]}, "seebeck_coefficient_with_scattering_by_density_of_states_microvolt_per_K": {"300 K": [678, 480, 284, 106], "600 K": [759, 561, 363, 170], "900 K": [791, 593, 394, 196]}, "seebeck_coefficient_by_axis_microvolt_per_K": {"best conducting": {"300 K": [729, 530, 332, 138], "600 K": [781, 582, 384, 184], "900 K": [800, 601, 403, 201]}, "second": {"300 K": [701, 502, 304, 104], "600 K": [752, 553, 355, 155], "900 K": [778, 579, 381, 180]}, "third": {"300 K": [724, 526, 328, 128], "600 K": [767, 569, 370, 166], "900 K": [784, 586, 387, 183]}}, "conductivity_over_relaxation_time_1e18_per_ohm_m_s": {"300 K": [0.0045, 0.045, 0.44, 3.6], "600 K": [0.0027, 0.027, 0.27, 2.4], "900 K": [0.0019, 0.019, 0.19, 1.7]}, "conductivity_over_relaxation_time_by_axis_1e18_per_ohm_m_s": {"best conducting": {"300 K": [0.0065, 0.064, 0.63, 5.5], "600 K": [0.0043, 0.043, 0.43, 3.9], "900 K": [0.0032, 0.032, 0.32, 3.0]}, "second": {"300 K": [0.0056, 0.056, 0.55, 4.1], "600 K": [0.003, 0.029, 0.29, 2.4], "900 K": [0.002, 0.02, 0.19, 1.7]}, "third": {"300 K": [0.0015, 0.015, 0.15, 1.2], "600 K": [0.00092, 0.0092, 0.091, 0.79], "900 K": [0.00064, 0.0064, 0.064, 0.57]}}, "fermi_level_below_the_valence_band_top_eV": {"300 K": [-0.16, -0.1, -0.04, 0.03], "600 K": [-0.38, -0.26, -0.14, -0.01], "900 K": [-0.61, -0.43, -0.25, -0.06]}, "conductivity_mass_in_electron_masses": {"300 K": [6.2, 6.3, 6.4, 7.8], "600 K": [10, 10, 10, 12], "900 K": [14, 14, 15, 16]}, "seebeck_mass_in_electron_masses": {"300 K": [5.6, 5.6, 5.6, 4.7], "600 K": [4.2, 4.2, 4.2, 3.8], "900 K": [3.3, 3.3, 3.3, 3.0]}, "highest_power_factor_over_relaxation_time_1e10_W_per_m_K2_s": {"300 K": 6.7, "600 K": 7.1, "900 K": 6.4}, "doping_at_that_power_factor_per_cm3": {"300 K": 4e+20, "600 K": 8e+20, "900 K": 9e+20}, "seebeck_coefficient_at_that_power_factor_microvolt_per_K": {"300 K": 192, "600 K": 196, "900 K": 199}, "gap_of_these_bands_eV": 2.5}, "ground_state": {"method": "r²SCAN+rVV10", "program": "dft", "energy_above_hull_meV_per_atom": 286, "magnetic_order": "none"}, "notes_on_the_results": {"notes": ["The holes are so heavy that they may hop rather than move in bands, which the calculation assumes.", "The bands have a gap of 2.50 eV, against a gap of 2.53 eV without spin–orbit coupling.", "Within 0.3 eV of their top, the valence bands have maxima at a point near k = (0.01, 0.35, −0.5) (2 valleys), at a point near k = (0, 0.53, 0) (one valley, in one spin–orbit branch, 0.12 eV lower) and at a point near k = (0, 0.47, 0) (2 valleys, in one spin–orbit branch, 0.12 eV lower). Here k is in the reciprocal axes of the conventional cell. Valleys with a barrier of under 15 meV between them count as one. Where the coupling parts the spins, a valley that is named for a point may lie beside it."]}, "run_times": {"this_property": ["r²SCAN single point (30 atoms, 36 k-points): 23 s on 4 vCPUs (AMD EPYC).", "r²SCAN single point (30 atoms, 144 k-points): 16 s on 16 vCPUs (AMD EPYC).", "r²SCAN single point with band energies, 3 runs (30 atoms, 36 k-points): from 10 s (bands at 15 k-points) to 21 s (bands at 78 k-points) on 16 vCPUs (AMD EPYC), summing to 45 s.", "r²SCAN+SOC single point with band energies, 2 runs (30 atoms, 36 k-points): 53 s (bands at 43 k-points) and 1.8 min (bands at 129 k-points) on 16 vCPUs (AMD EPYC).", "BoltzTraP2, band interpolation and Boltzmann transport (30 atoms, 16 bands, 132 irreducible k-points): 4 s on 4 vCPUs (Intel Xeon).", "BoltzTraP2, band interpolation and search for valleys (30 atoms, 16 bands, 132 irreducible k-points): 2 s on 4 vCPUs (Intel Xeon).", "Together these used 60 vCPU-minutes."]}}